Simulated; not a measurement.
{"fragment": "TaH2Cp2", "formula": "TaC10H12", "abbreviations": {"Cp": "cyclopentadienyl, C5H5"}, "face": "TaSi₂(10-12)", "about": "Part of a network of reactions for the thermal atomic layer deposition of TaSi2 on itself. The slab was cut from the crystal at rev-vdW-DF2's lattice (a = 4.800, c = 6.586 Å), and is 7.6 Å thick, with its lowest 52% of atoms held and Si outermost. In rev-vdW-DF2 it had the lowest surface energy of 24 endings of 6 low-index faces that aren't polar, each in its smallest cell, at chemical potentials midway between those of the film's equilibria with its two neighbouring solids. In rev-vdW-DF2's tests of this slab with Cl, CO and an adatom, a finer k-mesh than the energies' moved an energy of adsorption by up to 0.009 eV (0.6%), a wider cell (where the site was the same) by 0.01 eV (0.7%), and more held layers by 0.06 eV (3.8%), where the percentages are of those energies' mean size.", "method": "Plane-wave PAW DFT. rev-vdW-DF2 made the structures and vibrations, from starts that learned potentials proposed, and r²SCAN+rVV10, optB88-vdW and RPBE are single points on those structures. optB88-vdW is close kin to rev-vdW-DF2, so their agreement shows little, and RPBE has no dispersion, so it binds large fragments too weakly. A star marks what is adsorbed. Each fragment is alone in its cell on a clean face, where a film that grows is crowded and rough. Energies are electronic, with no zero-point energy unless they say so. The slab is Ta36Si80, with its lowest 60 atoms held, in a cell of 2.04 nm² by 25 Å, with a dipole correction. Its k-mesh is 2×2 shifted for structures and 2×2 shifted for energies, which are extrapolated from a Gaussian smearing of 0.2 eV. Each energy had a search for lower electronic states. rev-vdW-DF2's also tested for a magnet, and the other methods have spin only where it found one. Free molecules and solids were relaxed in rev-vdW-DF2 too, in cells and meshes of their own, and each method has one cutoff for them and the slab. Atoms count as bonded within 1.22 times the sum of their covalent radii plus 0.1 Å, and hollows of different stacking aren't told apart. Wavenumbers are with the slab held still, so by the reduced mass the stretch of a bond to one of its atoms is too low, by up to about half where that atom is much the lighter.", "search": "The learned potential PET-MAD relaxed 112 starts, which were made by docking it at random sites. It then tried 96 changes to the lowest. Another learned potential relaxed 144 more starts. DFT relaxed 4 of the proposed structures.", "known_errors": ["Against 9 binding energies of H, O and small molecules on Ru, Rh and Ir, derived from measurements, the mean absolute error was 0.33 eV (29% of the mean size) in rev-vdW-DF2, 0.49 (43%) in r²SCAN+rVV10, 0.33 (29%) in optB88-vdW and 0.29 (25%) in RPBE. In rev-vdW-DF2, all of them were too strong. RPBE's error is mostly that of NH₃ and two alkanes, which it binds too weakly or not at all. In rev-vdW-DF2, 7 differences between them of over 0.2 eV (0.61 on average) were 25% off, and 100% had the right sign. So rev-vdW-DF2 missed our pass mark (0.2 eV and 25%, with differences under 50% off and 85% right in sign). Trends between faces are barely tested. No measured case had a halogen, a precursor or a large ligand, or was on Mo or a compound.", "In all 26 whole reactions that were checked against tabulated enthalpies (of metal halides, carbonyls and RuO₄), all four methods put the way from the gaseous precursor to the film too far uphill, by a mean 1.6 to 1.9 eV a molecule (47% to 57% of the mean size). Their spread doesn't show this error, and how it's shared among the steps is unknown.", "A random 75 early fragments were searched again, about three times as hard and from another seed. In rev-vdW-DF2 that found a state over 0.1 eV lower (3% of a mean formation energy) in 6 of them, by at most 0.8 eV. The larger ones among them had had about 50 to 65 starts on PET-MAD, where later ones have 112."], "first_starts_that_became_something_else_on_PET-MAD": {"TaHCp2* + H*": 4, "TaH(cyclo[CCHCHCHCH])(Cp)* + 2 H*": 1, "TaH2(CHCHCHCHCH)(Cp)*": 1, "TaH2(Cp)* + (Cp)*": 1}, "formation_energy_eV": {"reaction": "Ta(solid) + 10 CH4(g) → TaH2Cp2* + 14 H2(g)", "rev-vdW-DF2": 8.92, "r²SCAN+rVV10": 9.99, "optB88-vdW": 8.87, "RPBE": 11.72, "range": "2.85 eV, 29% of their mean size (1.12 eV without RPBE)", "signs": "agree"}, "in_rev-vdW-DF2": {"bonded": "Ta to 1 Si and 1 Ta; H to 1 Ta", "bonds_to_the_slab_Å": {"Ta1–Si(s)": [2.69], "Ta1–Ta(s)": [3.61], "H23–Ta(s)": [2.13]}, "own_bonds_Å": {"Ta1–C2": 2.42, "Ta1–C4": 2.38, "C2–C4": 1.42, "Ta1–C6": 2.38, "C4–C6": 1.43, "Ta1–C8": 2.4, "C6–C8": 1.42, "Ta1–C10": 2.41, "C2–C10": 1.42, "C8–C10": 1.43, "Ta1–C12": 2.37, "Ta1–C14": 2.38, "C12–C14": 1.43, "Ta1–C16": 2.41, "C14–C16": 1.42, "Ta1–C18": 2.42, "C16–C18": 1.43, "Ta1–C20": 2.41, "C12–C20": 1.42, "C18–C20": 1.42, "Ta1–H22": 1.77, "Ta1–H23": 1.87}, "bader_charge_e": 0.23, "bader_charges_e": {"Ta1": 1.73, "C2": -0.12, "C4": -0.17, "C6": -0.15, "C8": -0.14, "C10": -0.14, "C12": -0.18, "C14": -0.14, "C16": -0.14, "C18": -0.14, "C20": -0.12}, "work_function_eV": {"clean": 4.95, "with_it": 3.71}, "d_band_centre_of_the_bonded_atoms_when_clean_eV": 0.62, "largest_move_of_a_slab_atom_Å": 0.23, "wavenumbers_cm-1": "46 50 52 86 90 99 111 130 178 299 302 324 336 341 345 564 588 593 601 605 691 775 799 811 816 820 825 829 831 835 836 840 892 895 909 915 918 994 996 1006 1012 1043 1049 1051 1059 1120 1120 1238 1242 1348 1354 1366 1371 1387 1413 1416 1420 1424 1763 3100 3131 3135 3138 3139 3143 3147 3151 3157 3165", "poses_and_their_eV_above_it_on_the_structures_mesh": [["Ta to 1 Si and 1 Ta; H to 1 Ta", 0.0], ["Ta to 1 Si and 1 Ta; H to 1 Ta", 0.17], ["Ta to 1 Si and 1 Ta; H to 1 Ta", 0.32]], "structure_Å": "Ta1 0.00 0.00 2.55; C2 2.31 0.69 2.81; H3 3.11 0.14 2.33; C4 1.57 1.76 2.25; H5 1.73 2.20 1.27; C6 0.60 2.21 3.20; H7 -0.09 3.03 3.06; C8 0.75 1.39 4.36; H9 0.18 1.48 5.28; C10 1.78 0.44 4.11; H11 2.13 -0.32 4.80; C12 -1.73 -1.59 2.32; H13 -2.10 -1.92 1.35; C14 -2.26 -0.52 3.10; H15 -3.06 0.15 2.80; C16 -1.55 -0.50 4.32; H17 -1.72 0.20 5.14; C18 -0.59 -1.55 4.31; H19 0.11 -1.79 5.10; C20 -0.71 -2.24 3.07; H21 -0.14 -3.11 2.75; H22 1.11 -1.21 1.88; H23 -1.05 1.11 1.47; Ta(s) -1.17 1.19 -0.66; Si(s) 0.49 -0.76 0.01"}, "run_times": ["a search for a fragment's poses with the learned potential PET-MAD (139 atoms): 1,205 s on 16 vCPUs (AMD EPYC).", "relaxations with a learned potential, and not DFT (139 atoms): 30 s on one shared H100.", "rev-vdW-DF2 relaxation of a slab, 5 runs (116 to 139 atoms): 125 to 2,411 s each on 16 vCPUs (AMD EPYC, Intel Xeon).", "rev-vdW-DF2 single point on a slab, with a search for lower electronic states, 3 runs (116 to 139 atoms): 76 to 375 s each on 16 vCPUs (AMD EPYC).", "r²SCAN+rVV10 single point on a slab, with a search for lower electronic states, 2 runs (116 to 139 atoms): 188 to 307 s each on 16 vCPUs (AMD EPYC).", "optB88-vdW single point on a slab, with a search for lower electronic states, 2 runs (116 to 139 atoms): 67 to 97 s each on 16 vCPUs (AMD EPYC).", "RPBE single point on a slab, with a search for lower electronic states, 2 runs (116 to 139 atoms): 66 to 68 s each on 16 vCPUs (AMD EPYC).", "rev-vdW-DF2 force constants of an adsorbate by finite differences in the DFT code, 4 runs (139 atoms): 1,327 to 3,265 s each on 16 vCPUs (AMD EPYC, Intel Xeon)."]}